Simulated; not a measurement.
{"formula": "BaRh2BiSb", "space_group": "P2_1/m", "property": "relaxed structure and formation energy", "method": {"name": "r²SCAN", "program": "dft", "known_error": "On compounds other than oxides and halides in our tests, it missed measured formation enthalpies by 0.06 eV per atom and volumes by 1.6% on average. Its competing phases and elements may have used any of our builds. Put on one zero, their energies agreed within 0.13 meV per atom in nine of ten, but about one magnetic run in fifty ended in another state."}, "notes": ["A learned potential took the relaxation's first steps, and DFT finished it. No distortion of lower symmetry was looked for, except any that an order of spins or orbitals brings, so the crystal may be unstable against one.", "The values with spin–orbit coupling rest on a further run, with no atom moved. All the others leave it out. In our tests on four compounds of Pb, formation energies lay 0.12 eV per atom below measured enthalpies on average without the coupling, and 0.03 below with it.", "The hull is built from a list of measured and predicted phases of these elements, in the same method. Most of those were relaxed by a learned potential and then loosely by DFT, which in a few left the potential's cell as it was.", "In our tests the cohesive energies of 22 transition metals missed by 0.4 eV per atom on average, and a compound carries its elements' errors in proportion.", "Without spin–orbit coupling, which lowers free atoms of Tl, Pb, Bi and Po, the cohesive energy is too high.", "The states at the Fermi level are averaged over about 0.1 eV.", "A label such as Rh1 counts that element's sites, in the structure's order.", "The formation energy is relative to bcc Ba, fcc Rh, rhombohedral Bi and rhombohedral Sb.", "Our list of phases has no other structure of this formula, so none was compared."], "values": {"formation_energy_eV_per_atom": -0.658, "energy_above_hull_meV_per_atom": 26, "cohesive_energy_eV_per_atom": 4.21, "band_gap_eV": 0.0, "states_at_fermi_level_per_eV_per_atom": 0.59, "unenhanced_sommerfeld_coefficient_mJ_per_K2_per_mol_of_atoms": 1.4, "density_g_per_cm3": 9.28, "volume_Å3_per_atom": 24.12, "magnetic_order": "none", "formation_energy_with_spin_orbit_eV_per_atom": -0.636, "band_gap_with_spin_orbit_eV": 0.0, "states_at_fermi_level_with_spin_orbit_per_eV_per_atom": 0.6, "dimensions_of_bonding": 3, "is_polar": false, "nearest_neighbours_Å": {"Rh–Sb": 2.65, "Rh–Bi": 2.77, "Ba–Rh": 3.27}, "neighbours": {"Ba": "8 Rh at 3.27 to 3.69 Å, 5 Sb (2 at 3.60, 2 at 3.69 and 1 at 3.75 Å) and 4 Bi (2 at 3.61, 1 at 3.62 and 1 at 3.64 Å)", "Rh1": "1 Sb at 2.65 Å, 4 Bi (2 at 2.77 and 2 at 2.79 Å) and 4 Ba (2 at 3.59 and 2 at 3.65 Å)", "Rh2": "4 Sb (1 at 2.65, 2 at 2.67 and 1 at 2.76 Å), 2 Rh at 3.09 Å and 4 Ba (1 at 3.27, 2 at 3.52 and 1 at 3.69 Å)", "Bi": "4 Rh (2 at 2.77 and 2 at 2.79 Å), 4 Bi (2 at 3.37 and 2 at 3.40 Å) and 4 Ba (2 at 3.61, 1 at 3.62 and 1 at 3.64 Å) [distorted cuboctahedron]", "Sb": "5 Rh (2 at 2.65, 2 at 2.67 and 1 at 2.76 Å) and 5 Ba (2 at 3.60, 2 at 3.69 and 1 at 3.75 Å)"}, "shortest_distances_of_other_pairs_Å": {"Sb–Sb": 3.96}, "lowest_mixture_of_other_formulas": [{"formula": "BaRh5Sb3", "space_group": "Cmcm", "share_of_atoms": 0.54, "formation_energy_eV_per_atom": -0.598, "structure_is_from": "Alexandria"}, {"formula": "BaRhBi2", "space_group": "Cmcm", "share_of_atoms": 0.32, "formation_energy_eV_per_atom": -0.667, "structure_is_from": "Alexandria"}, {"formula": "Ba5Bi4", "space_group": "Cmce", "share_of_atoms": 0.09, "formation_energy_eV_per_atom": -1.181, "structure_is_by_analogy": true}, {"formula": "BaRh2Sb2", "space_group": "C2/c", "share_of_atoms": 0.05, "formation_energy_eV_per_atom": -0.821, "structure_is_from": "our own calculations"}], "energy_above_that_mixture_meV_per_atom": 26}, "structure": {"cell": {"a": 4.81, "b": 4.762, "c": 10.533, "beta": 91.28}, "sites": [["Ba", "2e", 0.2435, 0.25, 0.2423], ["Rh", "2e", 0.2596, 0.25, 0.6349], ["Rh", "2e", 0.796, 0.25, 0.0042], ["Bi", "2e", 0.7522, 0.25, 0.5004], ["Sb", "2e", 0.277, 0.25, 0.8869]], "relaxed_in": "r²SCAN", "before_relaxation": {"source": "a calculated one from the Open Quantum Materials Database", "space_group": "P2_1/m", "cell": {"a": 4.844, "b": 4.783, "c": 10.683, "beta": 91.24}, "sites": [["Ba", "2e", 0.2432, 0.25, 0.2423], ["Rh", "2e", 0.2608, 0.25, 0.6365], ["Rh", "2e", 0.7956, 0.25, 0.0035], ["Bi", "2e", 0.7523, 0.25, 0.5008], ["Sb", "2e", 0.2778, 0.25, 0.8867]]}}, "notes_on_the_results": {"notes": ["No lower state came from starting with parallel or opposed spins."]}, "run_times": {"relaxation_and_ground_state": ["The learned potential PET-MAD, first guess at the structure, which DFT may not use (10 atoms): 12 s on 4 vCPUs (Intel Xeon).", "r²SCAN single point, 3 runs (10 atoms): from 15 s (128 k-points, light settings) to 20 s (40 k-points, spin-polarised) on 4 vCPUs (AMD EPYC), summing to 52 s.", "r²SCAN single point, 9 runs: from 9 s (10 atoms, 128 k-points, spin-polarised, light settings) to 18 s (20 atoms, 64 k-points, spin-polarised, light settings) on 16 vCPUs (AMD EPYC), summing to 1.9 min.", "r²SCAN relaxation, 2 runs (10 atoms): 16 s (168 k-points, 6 steps) and 25 s (360 k-points, 5 steps) on 16 vCPUs (AMD EPYC).", "r²SCAN single point with band energies (10 atoms, 196 k-points, bands at 282 k-points): 16 s on 16 vCPUs (AMD EPYC).", "r²SCAN single point with density of states (10 atoms, 72 k-points, 576-point k-mesh for the density of states): 16 s on 16 vCPUs (AMD EPYC).", "r²SCAN+SOC single point with density of states (10 atoms, 72 k-points, 576-point k-mesh for the density of states): 55 s on 16 vCPUs (AMD EPYC).", "Together these used 69 vCPU-minutes."]}}